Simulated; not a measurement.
{"formula": "K3Mn2SnBr9", "space_group": "P-3m1", "property": "magnetocrystalline anisotropy and orbital moments", "method": {"name": "r²SCAN with spin–orbit coupling, in the projected form, by second variation", "program": "dft", "known_error": "On insulators with first-row d³ or high-spin d⁵ ions in our tests, it missed the measured anisotropy by up to 0.35 meV per magnetic atom. On eight of those in the DFT code, second variation missed by up to 0.13 meV, which was half of that crystal's measured value, and gave the wrong sign for one with a tiny anisotropy. r²SCAN has no unique form for spins that can tilt. On 60 random magnets with small cells, in the DFT code but with older PAW data and coarser k-meshes, the spin–orbit part in its multicollinear form, which we trust less, differed from the projected form's by a median of 21%, and had the other sign for 6. In the projected form, second variation came within 10% of self-consistent runs for 56 of the 58 of those that had both."}, "notes": ["In the calculated order, spins are opposed in all of the Mn–Mn pairs at 5.37 Å and in none at 7.64 Å. The real crystal's pattern can be another.", "Spin–orbit coupling is added to the collinear state by second variation. In r²SCAN the spin moments within atomic spheres are Mn ±4.43 μB. This calculation leaves out the U, so its moments and gap differ from the ground state's. Without spin–orbit coupling, and on a rough k-mesh, the gap is about 2.5 eV.", "The anisotropy is for 0 K, and includes the dipolar energy. We haven't tested the orbital moments against measurements.", "The remaining notes are on the crystal's structure and ground state.", "In our tests on five chlorides and bromides, the gap in r²SCAN with a U was up to 1.5 eV too narrow.", "r²SCAN+U+rVV10 can choose the wrong magnetic order, or give one to a crystal that really has none."], "caution": "Some of these results are doubtful; see the notes after them.", "values": {"anisotropy_constant_MJ_per_m3": -0.0008, "anisotropy_energy_meV_per_magnetic_atom": -0.0012, "easy_plane_at_right_angles_to": "c", "direction_is_clear_of_the_known_error": false, "orbital_moments_μB": {"spins along c": {"Mn": 0.015}, "spins along a": {"Mn": 0.014}}}, "structure": {"cell": {"a": 7.64, "c": 9.656}, "sites": [["K", "1a", 0, 0, 0], ["K", "2d", "1/3", "2/3", 0.2915], ["Mn", "2d", "1/3", "2/3", 0.841], ["Sn", "1b", 0, 0, 0.5], ["Br", "3e", 0.5, 0, 0], ["Br", "6i", 0.1705, 0.8295, 0.6854]], "relaxed_in": "r²SCAN+U+rVV10 (U = 1.7 eV on Mn)", "starting_structure": "a calculated one from the Alexandria database"}, "ground_state": {"method": "r²SCAN+U+rVV10", "program": "dft", "energy_above_hull_meV_per_atom": 79, "magnetic_order": "antiferromagnetic"}, "notes_on_the_results": {"notes": ["The spins come out lying in the plane at right angles to c. Along c they cost 0.0012 meV per magnetic atom more, so K = −0.0008 MJ/m³, to within about 0.0002 from the k-points and their smearing. K is less than semilocal functionals usually miss by in an insulator, so which direction is easier isn't settled.", "In meV per magnetic atom, the energy along a less that along c is made of +0.0081 from spin–orbit coupling in second variation and −0.0092 from the dipolar fields between the atoms (without a sample's shape). Half the change in each element's spin–orbit energy is K +0.0000, Mn +0.0069, Sn +0.0000, Br +0.0011. That splits what two elements cause together equally between them, and would add up to the first part if second order were exact.", "Orbital moments are means over a site's atoms, projected on orthogonalised (Löwdin) atomic orbitals, in second variation, and positive where parallel to the atom's spin.", "The dipolar part is summed over the spin density of the run without spin–orbit coupling. It leaves out each atom's field on itself, taking an atom to be all the points that lie nearest to it. With touching spheres as the atoms, it would be −0.0090 meV per magnetic atom, in place of −0.0092.", "In its projected form, r²SCAN sees the spin density only along the direction that is being tested, so a tilt of the spins away from that direction has no exchange field.", "The finest k-mesh has 144 points, with a smearing of 0.05 eV. The directions are compared by their free energies at that smearing. The PAW data and the cutoff, of 528 eV, are the defaults of the DFT code.", "The remaining notes are on the crystal's structure and ground state.", "In rougher runs, whose k-points may differ, another magnetic order lies only 2.3 meV per Mn above the one that is given, and has a gap in r²SCAN+U+rVV10 that is about 0.4 eV narrower."]}, "run_times": {"this_property": ["r²SCAN single point (15 atoms, 18 k-points, spin-polarised): 20 s on 4 vCPUs (Intel Xeon).", "NumPy and SciPy, dipolar sum over the spin density: 16 s on 4 vCPUs (Intel Xeon).", "r²SCAN single point with force-theorem magnetic anisotropy, continued from the converged state, 2 runs (15 atoms, 18 k-points, spin-polarised): 47 s and 89 s (144-point k-mesh for the non-self-consistent bands) on 4 vCPUs (Intel Xeon).", "Together these used 11 vCPU-minutes."]}}